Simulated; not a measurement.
{"formula": "Ag5MgS4", "space_group": "Immm", "property": "Bader charges", "method": {"name": "r²SCAN, with Bader's analysis of the density", "program": "our DFT code", "known_error": "In our tests on over 100 crystals, our DFT code's and VASP's mean charges of an element differed by 0.01 e in the median, and by about 0.3 e at most, in perchlorates, where our DFT code's match a calculation with all the electrons."}, "notes": ["Sites are numbered by element in the order of the structure's list, and are given only where an element's atoms differ by 0.05 e or more.", "A Bader charge is not an oxidation state: in a salt it's usually smaller, and in an alloy it also counts how the atoms share the space.", "Our own script averages the atoms' charges, and gives any maximum of the density on a bond between two like atoms of a non-metal or metalloid to those atoms.", "Electrons between the atoms, as in an electride, count as an atom's unless the density has a maximum there."], "structure": {"cell": {"a": 3.823, "b": 7.132, "c": 14.185}, "sites": [["Ag", "2a", 0, 0, 0], ["Ag", "8l", 0, 0.2938, 0.3266], ["Mg", "2d", 0.5, 0, 0.5], ["S", "4h", 0, 0.2431, 0.5], ["S", "4j", 0.5, 0, 0.3134]], "relaxed_in": "r²SCAN", "starting_structure": "a calculated one from the Alexandria database"}, "values": {"mean_charges_e": {"Ag": 0.42, "Mg": 1.7, "S": -0.95}, "charges_of_unlike_sites_e": {"S1": -1.04, "S2": -0.85}, "mean_basin_volumes_Å3": {"Ag": 19.2, "Mg": 5.8, "S": 22.9}}, "ground_state": {"method": "r²SCAN", "program": "our DFT code", "energy_above_hull_meV_per_atom": 78, "magnetic_order": "none"}, "run_times": {"this_property": ["Our DFT code, r²SCAN single point with Bader charges (10 atoms, 540 k-points): 29 s on 4 vCPUs (Intel Xeon)."]}}